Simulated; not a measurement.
{"formula": "Ti5NbO12", "space_group": "C2/m", "property": "magnetic ground state among collinear orders", "method": {"name": "r²SCAN", "program": "dft", "known_error": "On oxides and halides that come out as metals without a U in our tests, it told rightly whether a magnet has a net moment or is an antiferromagnet in 25 of 44, and gave moments to 32 of 38 that have no magnetic order. Its competing phases and elements may have used any of our builds. Put on one zero, their energies agreed within 0.13 meV per atom in nine of ten, but about one magnetic run in fifty ended in another state."}, "notes": ["The moments are spins alone, and a site's is that within a sphere whose radius is about 0.4 of its atom's shortest bond.", "A label such as Ti1 counts that element's sites, in the structure's order.", "The polarisation is averaged over about 0.1 eV.", "Without a U, r²SCAN can turn an insulating oxide or halide with moments into a metal.", "r²SCAN can give a metal moments that are too large, or that the real one lacks, and can choose the wrong order."], "caution": "Some of these results are doubtful; see the notes after them.", "structure": {"cell": {"a": 8.843, "b": 6.575, "c": 7.188, "beta": 113.24}, "sites": [["Ti", "2a", 0, 0, 0], ["Ti", "4i", 0.3377, 0, 0.3268], ["Ti", "4i", 0.3385, 0, 0.8374], ["Nb", "2c", 0, 0, 0.5], ["O", "4g", 0, 0.3044, 0], ["O", "4i", 0.1021, 0, 0.2958], ["O", "4i", 0.2311, 0, 0.0349], ["O", "4i", 0.4341, 0, 0.6289], ["O", "8j", 0.1682, 0.1973, 0.6681]], "relaxed_in": "r²SCAN", "starting_structure": "a calculated one from the Materials Project"}, "values": {"magnetic_order": "ferromagnetic", "kind_of_order_is_decided_in_this_method": false, "net_moment_μB_per_formula_unit": 0.94, "magnetisation_T": 0.057, "site_moments_μB": {"Ti1": 0.13, "Ti2": 0.12, "Ti3": 0.13, "Nb": 0.09}, "spin_polarisation_at_fermi_level_percent": 75, "list_of_orders": [{"order": "parallel spins", "energy_meV_per_magnetic_atom": 0}, {"order": "no moments", "energy_meV_per_magnetic_atom": 2.4}]}, "ground_state": {"method": "r²SCAN", "program": "dft", "energy_above_hull_meV_per_atom": 12}, "notes_on_the_results": {"notes": ["By their coarse meshes of k-points, the list's energies can be several meV off.", "The magnetic order is undecided, since the lowest states are too close to rank with confidence. One of them has no moments, and the values are for another.", "No state is clearly lower than this one, of those found from 11 collinear starts. The list's distances and energies, per Ti or Nb atom, are from rougher runs with fewer k-points, on the structure relaxed from parallel spins. With the two compared states relaxed and with the full k-points, the best other state lies 2.3 meV per Ti or Nb atom higher. One rougher run, whose opposed spins are slight within the atomic spheres, ended 2.6 meV per Ti or Nb atom above parallel spins, and isn't counted among the other states.", "The ground state's Fermi level lies about 0.3 eV above a gap of about 2.3 eV, with 1 electron between them for every 18 atoms. It isn't a half-metal: the minority spin has a gap of 2.54 eV, but the Fermi level lies 0.07 eV above it."]}}